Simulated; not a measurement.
{"fragment": "CH3OH", "formula": "CH4O", "covered_by": "Cl*, 6 in the cell, or 6.0 a nm²", "face": "Rh(111)", "about": "Part of a network of reactions for the thermal atomic layer deposition of Rh on itself. The slab was cut from the crystal at rev-vdW-DF2's lattice (a = 3.811 Å), and is 6.6 Å thick, with its lowest 50% of atoms held. In rev-vdW-DF2's tests of this slab with Cl, CO and an adatom, a finer k-mesh than the energies' moved an energy of adsorption by up to 0.01 eV (0.6%), a wider cell (where the site was the same) by 0.04 eV (2.1%), and more held layers by 0.06 eV (3.0%), where the percentages are of those energies' mean size. The clean slab has no moment in rev-vdW-DF2, but r²SCAN+rVV10 has a magnetic state that is 3 meV an atom lower, which isn't used.", "method": "Plane-wave PAW DFT in our DFT code. rev-vdW-DF2 made the structures and vibrations, from starts that learned potentials proposed, and r²SCAN+rVV10, optB88-vdW and RPBE are single points on those structures. optB88-vdW is close kin to rev-vdW-DF2, so their agreement shows little. RPBE has no dispersion, so it binds large fragments too weakly, to the slab and to each other. A star marks what is adsorbed. Energies are electronic, with no zero-point energy unless they say so. PET-MAD ran with D3 dispersion. The slab is Rh64, with its lowest 32 atoms held, in a cell of 1.01 nm² by 25 Å, with a dipole correction. Its k-mesh is 2×2 shifted for structures and 3×3 shifted for energies, which are extrapolated from a Gaussian smearing of 0.2 eV. Each energy had a search for lower electronic states. rev-vdW-DF2's also tested for a magnet, and the other methods have spin only where it found one. In a bond or a structure the slab's atoms are marked (s) and the layer's (l), and z is from the slab's highest atom under the layer alone. Atoms count as bonded within 1.22 times the sum of their covalent radii plus 0.1 Å, and hollows of different stacking aren't told apart. Wavenumbers are with the slab held still, so by the reduced mass the stretch of a bond to one of its atoms is too low, by up to about half where that atom is much the lighter. The layer is held still too, so the stretch of a heavy atom's bond to one of its light atoms can be several times too low. The layer's copies are spectators, and whatever the equation names is added to them. Every structure has that same count, which stay whole on the slab but are arranged anew, and its energy is taken against the layer alone, as its own search arranged it, which needn't be the lowest way. What is added can squeeze the spectators into the rest of a small cell, which can cost more than on a wide face at this coverage. Only a metal atom that is added, bare or in a complex, may bond to spectators, and not if one of its ligands is their like. Any other bond to one counts as another species, and so as another step. Whether such a layer would form, or last at a process's temperature, isn't tested here.", "the_layer_alone_in_rev-vdW-DF2": {"copies_by_their_bonds": {"Cl to 3 Rh": 4, "Cl to 2 Rh": 2}}, "known_errors": ["Against 9 binding energies of H, O and small molecules on Ru, Rh and Ir, derived from measurements, the mean absolute error was 0.33 eV (29% of the mean size) in rev-vdW-DF2, 0.49 (43%) in r²SCAN+rVV10, 0.33 (29%) in optB88-vdW and 0.29 (25%) in RPBE. In rev-vdW-DF2, all of them were too strong. RPBE's error is mostly that of NH₃ and two alkanes, which it binds too weakly or not at all. In rev-vdW-DF2, 7 differences between them of over 0.2 eV (0.61 on average) were 25% off, and 100% had the right sign. So rev-vdW-DF2 missed our pass mark (0.2 eV and 25%, with differences under 50% off and 85% right in sign). Trends between faces are barely tested. No measured case had a halogen, a precursor or a large ligand, or was on Mo or a compound.", "That check is of clean faces. Among spectators only two values were checked, water's binding among O on Ru and CO's barrier to burning among O on Rh (with 0.44 of a layer, against the measured 0.5), and the mean absolute error was 0.18 eV (20% of the mean size) in rev-vdW-DF2, 0.33 (37%) in r²SCAN+rVV10, 0.18 (21%) in optB88-vdW and 0.27 (30%) in RPBE. These are too few for a pass.", "A lower arrangement may exist. A fragment that is no step's reactant has seldom had such a start.", "Of 161 random states and tops on covered faces, a search twice as long from another seed found one lower by over 0.1 eV for 29 (18%), by 1.12 eV at most, and only a higher one for 25. It found one for 1 of the 2 that had none.", "In 14 random cases with no spin in the narrower cells, VASP's r²SCAN+rVV10 gave the saddles' heights over their two ends within 0.008 eV of this program's on average (1.0% of their mean size), and 0.04 eV at worst."], "search": "The learned potential PET-MAD relaxed 72 starts, and then 32 changes to the lowest. Another learned potential relaxed the lowest again. DFT relaxed 4 of the proposed structures.", "reaction": "CH3OH(g) → CH3OH*", "its_energy_eV": {"covered": {"rev-vdW-DF2": -0.75, "r²SCAN+rVV10": -0.95, "optB88-vdW": -0.85, "RPBE": 0.0, "range": "0.95 eV, 149% of their mean size (0.20 eV without RPBE)", "signs": "too near zero to tell"}, "clean": {"rev-vdW-DF2": -0.66, "r²SCAN+rVV10": -0.82, "optB88-vdW": -0.7, "RPBE": -0.03}}, "rise_from_the_clean_face_eV": {"rev-vdW-DF2": -0.1, "r²SCAN+rVV10": -0.13, "optB88-vdW": -0.16, "RPBE": 0.03, "range": "0.19 eV, 181% of their mean size (0.06 eV without RPBE)", "signs": "too near zero to tell"}, "in_rev-vdW-DF2": {"bonded": "O to 1 Rh", "bonded_on_the_clean_face": "O to 1 Rh", "bonds_to_the_slab_Å": {"O5–Rh(s)": [2.22]}, "own_bonds_Å": {"C1–H2": 1.1, "C1–H3": 1.1, "C1–H4": 1.09, "C1–O5": 1.45, "O5–H6": 0.98}, "bader_charge_e": 0.09, "bader_charges_e": {"C1": 0.45, "H2": 0.04, "H3": 0.03, "H4": 0.05, "O5": -1.05, "H6": 0.57}, "work_function_eV": {"the_layer_alone": 5.45, "with_it": 4.97}, "wavenumbers_cm-1": "94 115 138 160 176 266 527 969 1071 1129 1324 1412 1432 1444 2946 3022 3058 3471", "to_the_nearest_spectators_Å": ["H6–Cl(l) 2.38", "H2–Cl(l) 2.82", "H2–Cl(l) 3.06"], "structure_Å": "C1 0.00 0.00 3.21; H2 -0.55 0.95 3.16; H3 -0.10 -0.45 4.21; H4 1.06 0.17 2.98; O5 -0.49 -0.94 2.23; H6 -1.43 -1.15 2.41; Rh(s) -0.32 -0.74 0.03; Cl(l) -3.65 -1.93 2.03; Cl(l) -2.39 2.74 1.99; Cl(l) 1.13 3.15 1.84"}, "run_times": ["a search for a fragment's layers with the learned potential PET-MAD (80 atoms): 1,320 s on 16 vCPUs (AMD EPYC).", "anneals by molecular dynamics, and relaxations with a learned potential, and not DFT (70 atoms): 82 s on one shared H100.", "relaxations with a learned potential, and not DFT, 2 runs (70 to 76 atoms): 1 to 2 s each on one shared H100.", "rev-vdW-DF2 relaxation of a slab in our DFT code, 8 runs (70 to 76 atoms): 43 to 222 s each on 16 vCPUs (AMD EPYC, Intel Xeon).", "rev-vdW-DF2 single point on a slab in our DFT code, with a search for lower electronic states, 4 runs (70 to 76 atoms): 23 to 678 s each on 16 vCPUs (AMD EPYC, Intel Xeon).", "a search for a fragment's poses with the learned potential PET-MAD (70 atoms): 238 s on 16 vCPUs (AMD EPYC).", "a search for a fragment's poses among spectators with the learned potential PET-MAD (76 atoms): 412 s on 16 vCPUs (AMD EPYC).", "r²SCAN+rVV10 single point on a slab in our DFT code, with a search for lower electronic states, 2 runs (70 to 76 atoms): 138 to 173 s each on 16 vCPUs (AMD EPYC).", "optB88-vdW single point on a slab in our DFT code, with a search for lower electronic states, 2 runs (70 to 76 atoms): 42 to 371 s each on 16 vCPUs (AMD EPYC, Intel Xeon).", "RPBE single point on a slab in our DFT code, with a search for lower electronic states, 2 runs (70 to 76 atoms): 34 to 83 s each on 16 vCPUs (AMD EPYC, Intel Xeon).", "rev-vdW-DF2 force constants of an adsorbate by finite differences in our DFT code (76 atoms): 773 s on 16 vCPUs (AMD EPYC)."]}